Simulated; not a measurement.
{"formula": "TbH3", "space_group": "P-3c1", "property": "phonon spectrum", "method": {"name": "harmonic phonons by finite displacements in r²SCAN", "program": "Our DFT code for the forces and phonopy 4.13 for the interpolation, with our own scripts for the force constants and sums", "known_error": "In our tests of r²SCAN, 11 of 136 crystals with a measured structure had an imaginary mode, and in 7 crystals whose lowest mode was at 20i to 73i cm⁻¹, VASP's lay within 9 cm⁻¹ of it."}, "notes": ["The force constants are from frozen waves at 4 distinct wavevectors, on a superlattice that is at least 12 Å across. The softest waves were calculated again with more k-points.", "The electrons are smeared by 0.15 eV, which weakens any anomaly that comes from the Fermi surface.", "The zone's boundary is listed only where a wave doubles the cell.", "In a metal an imaginary mode can depend on the functional: in our test on a compound without moments, one of about 70i cm⁻¹ in r²SCAN was a real 75 in PBEsol.", "The k-points can move a metal's low modes far: in our tests a denser mesh raised one by half in one metal, and made a large imaginary one real in another.", "The dispersion's lines are in the reciprocal axes of the conventional cell, and run from Γ up to the wave that doubles the primitive cell. A point with * is interpolated, which is least sure for the lowest branches, and can make a real mode imaginary.", "A negative frequency is an imaginary one.", "Our tests of these vibrations against measurement had no crystal with a partly filled 4f shell in the core.", "The remaining notes are on the crystal's structure and ground state.", "Tb is calculated as trivalent, with its 4f electrons held in the core, so their moment and levels are left out. Its PAW file is pslibrary's, regenerated with an added f projector that was set by agreement with VASP."], "caution": "Some of these results are doubtful; see the notes after them.", "structure": {"cell": {"a": 6.362, "c": 6.635}, "sites": [["Tb", "6f", 0.3372, 0, 0.25], ["H", "2a", 0, 0, 0.25], ["H", "4d", "1/3", "2/3", 0.1869], ["H", "12g", 0.0309, 0.352, 0.9087]], "relaxed_in": "r²SCAN", "starting_structure": "a calculated one from the Materials Project"}, "values": {"has_imaginary_modes": true, "most_imaginary_frequency_cm-1": -194, "most_imaginary_at": "Γ", "highest_frequency_cm-1": 1419, "optical_frequencies_at_gamma_cm-1": [-194, -164, 77, 77, 87, 118, 118, 119, 119, 144, 144, 144, 144, 150, 150, 198, 232, 298, 572, 584, 603, 619, 619, 628, 688, 688, 708, 708, 717, 763, 763, 781, 796, 877, 889, 889, 897, 897, 931, 931, 995, 995, 1010, 1026, 1031, 1031, 1033, 1039, 1072, 1072, 1106, 1246, 1246, 1247, 1247, 1292, 1298, 1298, 1298, 1307, 1307, 1320, 1320, 1329, 1329, 1381, 1381, 1385, 1385], "frequencies_at_zone_boundary_cm-1": {"A": [-142, -142, 54, 54, 54, 54, 106, 106, 106, 106, 106, 106, 138, 138, 157, 157, 157, 157, 208, 208, 507, 507, 651, 651, 651, 651, 654, 654, 707, 707, 740, 740, 740, 740, 743, 743, 916, 916, 916, 916, 966, 966, 966, 966, 1009, 1009, 1032, 1032, 1141, 1141, 1141, 1141, 1182, 1182, 1182, 1182, 1198, 1198, 1265, 1265, 1301, 1301, 1301, 1301, 1326, 1326, 1326, 1326, 1380, 1380, 1380, 1380], "M": [68, 74, 80, 88, 90, 100, 101, 102, 104, 131, 133, 135, 136, 137, 139, 140, 164, 176, 321, 381, 482, 523, 588, 592, 613, 635, 667, 714, 719, 724, 748, 748, 756, 782, 792, 829, 861, 896, 901, 939, 946, 975, 982, 984, 1002, 1018, 1019, 1023, 1037, 1045, 1053, 1095, 1103, 1112, 1232, 1245, 1252, 1265, 1279, 1280, 1291, 1296, 1308, 1310, 1312, 1317, 1365, 1376, 1388, 1392, 1398, 1413], "L": [86, 86, 93, 93, 100, 100, 104, 104, 105, 105, 114, 114, 144, 144, 144, 144, 175, 175, 378, 378, 526, 526, 554, 554, 665, 665, 682, 682, 692, 692, 763, 763, 791, 791, 800, 800, 944, 944, 954, 954, 970, 970, 973, 973, 996, 996, 1007, 1007, 1154, 1154, 1157, 1157, 1169, 1169, 1191, 1191, 1200, 1200, 1203, 1203, 1293, 1293, 1308, 1308, 1315, 1315, 1369, 1369, 1389, 1389, 1396, 1396]}, "dispersion_cm-1": {"(ζ, 0, 0)": {"ζ = 0": [-194, -164, 0, 0, 0, 77, 77, 87, 118, 118, 119, 119, 144, 144, 144, 144, 150, 150, 198, 232, 298, 572, 584, 603, 619, 619, 628, 688, 688, 708, 708, 717, 763, 763, 781, 796, 877, 889, 889, 897, 897, 931, 931, 995, 995, 1010, 1026, 1031, 1031, 1033, 1039, 1072, 1072, 1106, 1246, 1246, 1247, 1247, 1292, 1298, 1298, 1298, 1307, 1307, 1320, 1320, 1329, 1329, 1381, 1381, 1385, 1385], "ζ = 1/4*": [35, 47, 48, 77, 77, 88, 97, 100, 104, 107, 119, 130, 132, 136, 148, 150, 157, 163, 239, 324, 345, 574, 585, 590, 621, 638, 645, 692, 704, 725, 728, 746, 765, 780, 784, 790, 866, 895, 899, 916, 934, 945, 957, 997, 999, 1011, 1019, 1021, 1034, 1038, 1041, 1082, 1087, 1107, 1231, 1241, 1259, 1265, 1271, 1286, 1295, 1299, 1302, 1307, 1324, 1324, 1343, 1346, 1381, 1382, 1398, 1412], "ζ = 1/2": [68, 74, 80, 88, 90, 100, 101, 102, 104, 131, 133, 135, 136, 137, 139, 140, 164, 176, 321, 381, 482, 523, 588, 592, 613, 635, 667, 714, 719, 724, 748, 748, 756, 782, 792, 829, 861, 896, 901, 939, 946, 975, 982, 984, 1002, 1018, 1019, 1023, 1037, 1045, 1053, 1095, 1103, 1112, 1232, 1245, 1252, 1265, 1279, 1280, 1291, 1296, 1308, 1310, 1312, 1317, 1365, 1376, 1388, 1392, 1398, 1413]}, "(ζ, ζ, 0)": {"ζ = 0": [-194, -164, 0, 0, 0, 77, 77, 87, 118, 118, 119, 119, 144, 144, 144, 144, 150, 150, 198, 232, 298, 572, 584, 603, 619, 619, 628, 688, 688, 708, 708, 717, 763, 763, 781, 796, 877, 889, 889, 897, 897, 931, 931, 995, 995, 1010, 1026, 1031, 1031, 1033, 1039, 1072, 1072, 1106, 1246, 1246, 1247, 1247, 1292, 1298, 1298, 1298, 1307, 1307, 1320, 1320, 1329, 1329, 1381, 1381, 1385, 1385], "ζ = 1/3*": [78, 78, 81, 89, 93, 93, 95, 98, 98, 134, 134, 136, 143, 143, 143, 157, 157, 159, 341, 426, 495, 495, 602, 602, 636, 636, 647, 707, 715, 715, 736, 736, 781, 787, 836, 836, 858, 899, 899, 954, 954, 958, 970, 970, 1005, 1023, 1023, 1023, 1034, 1047, 1047, 1090, 1117, 1117, 1239, 1239, 1247, 1274, 1281, 1281, 1290, 1305, 1305, 1306, 1318, 1318, 1360, 1385, 1387, 1387, 1409, 1409], "ζ = 1/2": [68, 74, 80, 88, 90, 100, 101, 102, 104, 131, 133, 135, 136, 137, 139, 140, 164, 176, 321, 381, 482, 523, 588, 592, 613, 635, 667, 714, 719, 724, 748, 748, 756, 782, 792, 829, 861, 896, 901, 939, 946, 975, 982, 984, 1002, 1018, 1019, 1023, 1037, 1045, 1053, 1095, 1103, 1112, 1232, 1245, 1252, 1265, 1279, 1280, 1291, 1296, 1308, 1310, 1312, 1317, 1365, 1376, 1388, 1392, 1398, 1413]}, "(0, 0, ζ)": {"ζ = 0": [-194, -164, 0, 0, 0, 77, 77, 87, 118, 118, 119, 119, 144, 144, 144, 144, 150, 150, 198, 232, 298, 572, 584, 603, 619, 619, 628, 688, 688, 708, 708, 717, 763, 763, 781, 796, 877, 889, 889, 897, 897, 931, 931, 995, 995, 1010, 1026, 1031, 1031, 1033, 1039, 1072, 1072, 1106, 1246, 1246, 1247, 1247, 1292, 1298, 1298, 1298, 1307, 1307, 1320, 1320, 1329, 1329, 1381, 1381, 1385, 1385], "ζ = 1/4*": [-157, -154, 29, 29, 64, 71, 71, 111, 111, 111, 112, 112, 137, 143, 151, 151, 154, 154, 199, 222, 399, 546, 621, 626, 630, 630, 654, 673, 673, 711, 721, 721, 752, 756, 756, 800, 901, 901, 920, 920, 933, 933, 962, 986, 986, 1016, 1022, 1041, 1069, 1069, 1079, 1096, 1096, 1134, 1224, 1224, 1229, 1229, 1278, 1299, 1299, 1305, 1305, 1313, 1322, 1322, 1328, 1328, 1380, 1380, 1383, 1383], "ζ = 1/2": [-142, -142, 54, 54, 54, 54, 106, 106, 106, 106, 106, 106, 138, 138, 157, 157, 157, 157, 208, 208, 507, 507, 651, 651, 651, 651, 654, 654, 707, 707, 740, 740, 740, 740, 743, 743, 916, 916, 916, 916, 966, 966, 966, 966, 1009, 1009, 1032, 1032, 1141, 1141, 1141, 1141, 1182, 1182, 1182, 1182, 1198, 1198, 1265, 1265, 1301, 1301, 1301, 1301, 1326, 1326, 1326, 1326, 1380, 1380, 1380, 1380]}}, "density_of_states": {"bin_width_cm-1": 100, "percent_of_modes": [9, 16, 1, 2, 1, 4, 6, 10, 2, 12, 8, 6, 10, 13, 1], "percent_imaginary": 0.4}, "mean_frequency_cm-1": null, "zero_point_energy_meV_per_atom": null, "vibrational_entropy_J_per_K_mol_atoms": null, "isochoric_heat_capacity_J_per_K_mol_atoms": null}, "ground_state": {"method": "r²SCAN", "program": "our DFT code", "energy_above_hull_meV_per_atom": 0, "magnetic_order_without_4f_moments": "none"}, "notes_on_the_results": {"notes": ["There are imaginary modes at 2 of the 4 wavevectors that were calculated. The lowest calculated mode is 194i cm⁻¹ at Γ. It has 64% of its kinetic energy on H and 36% on Tb, and moves the atoms mostly perpendicular to c. H moves furthest. So the crystal, as calculated, would distort at 0 K, unless zero-point motion prevents it. Heat can make such a structure stable, which harmonic phonons can't show.", "The sums over the modes don't count as values, since they need every mode to be real. With every imaginary mode, which is 0.4% of all, taken as a real one of the same size, the sums over the zone give a mean frequency of 769 cm⁻¹, a zero-point energy of 142.9 meV per atom, and at 298 K an entropy of 12.2 and a heat capacity of 10.7 J/(K·mol of atoms). The lowest gap in the spectrum runs from 176 to 198 cm⁻¹.", "It's calculated as a metal, without LO–TO splitting, so if the real crystal has a gap, the top of each band of modes may be too low.", "The remaining notes are on the crystal's structure and ground state.", "The ground state's bands, in r²SCAN, touch or overlap only slightly, and that functional can close a real gap."]}, "run_times": {"this_property": ["Our DFT code, r²SCAN single point (24 atoms, 6×6×6 k-mesh): 19 s on 4 vCPUs (AMD EPYC).", "Our DFT code, r²SCAN single point, 78 runs: from 11 s (24 atoms, 8×8×8 k-mesh) to 91 s (48 atoms, 256 k-points) on 16 vCPUs (AMD EPYC), summing to 46 min.", "phonopy, phonon spectrum and thermal properties from given force constants (24 atoms): 3 s on 4 vCPUs (Intel Xeon).", "phonopy, phonon density of states from given force constants (24 atoms): 2 s on 4 vCPUs (Intel Xeon).", "phonopy, phonon dispersion from given force constants (24 atoms): 1 s on 4 vCPUs (Intel Xeon).", "Together these used 12 vCPU-hours."]}}